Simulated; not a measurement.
{"formula": "Hf2MoIr", "space_group": "Fm-3m", "property": "relaxed structure and formation energy", "method": {"name": "r²SCAN", "program": "our DFT code", "known_error": "On alloys and other crystals with few anions or none in our tests, it missed measured formation enthalpies by 0.05 eV per atom and volumes by 1.5% on average. Its competing phases and elements may have used one too. Put on one zero, their energies agreed within 0.13 meV per atom in nine of ten, but about one magnetic run in fifty ended in another state."}, "notes": ["A learned potential took the relaxation's first steps, and DFT finished it. No distortion of lower symmetry was looked for, except any that an order of spins or orbitals brings, so the crystal may be unstable against one.", "The values with spin–orbit coupling rest on a further run, with no atom moved and the spins started along c. All the others leave it out. In our tests on six compounds, our DFT code and VASP differed by 0.01 eV per atom on average in the coupling's effect on the formation energy.", "The hull is built from a list of measured and predicted phases of these elements, in the same method. Most of those were relaxed by a learned potential and then loosely by DFT, which in a few left the potential's cell as it was.", "In our tests the cohesive energies of 22 transition metals missed by 0.4 eV per atom on average, and a compound carries its elements' errors in proportion.", "The states at the Fermi level are averaged over about 0.1 eV.", "The formation energy is relative to hcp Hf, bcc Mo and fcc Ir.", "Our list of phases has no other structure of this formula, so none was compared.", "The relaxed crystal is itself among the listed phases, one from the Materials Project."], "caution": "Some of these results are doubtful; see the notes after them.", "values": {"formation_energy_eV_per_atom": -0.64, "energy_above_hull_meV_per_atom": 12, "cohesive_energy_eV_per_atom": 7.01, "band_gap_eV": 0.0, "states_at_fermi_level_per_eV_per_atom": 0.85, "unenhanced_sommerfeld_coefficient_mJ_per_K2_per_mol_of_atoms": 1.99, "density_g_per_cm3": 15.34, "volume_Å3_per_atom": 17.46, "magnetic_order": "ferromagnetic", "kind_of_order_is_decided_in_this_method": false, "net_moment_μB_per_formula_unit": 0.2, "formation_energy_with_spin_orbit_eV_per_atom": -0.652, "band_gap_with_spin_orbit_eV": 0.0, "states_at_fermi_level_with_spin_orbit_per_eV_per_atom": 0.95, "dimensions_of_bonding": 3, "is_polar": false, "nearest_neighbours_Å": {"Hf–Ir": 2.83, "Hf–Mo": 2.83}, "neighbours": {"Hf": "4 Ir at 2.83 Å, 4 Mo at 2.83 Å and 6 Hf at 3.27 Å", "Mo": "8 Hf at 2.83 Å and 6 Ir at 3.27 Å", "Ir": "8 Hf at 2.83 Å and 6 Mo at 3.27 Å"}, "lowest_mixture_of_other_formulas": [{"formula": "Hf3MoIr2", "space_group": "P-3m1", "share_of_atoms": 0.5, "formation_energy_eV_per_atom": -0.814, "structure_is_by_analogy": true}, {"formula": "Hf2Ir", "space_group": "Pnma", "share_of_atoms": 0.25, "formation_energy_eV_per_atom": -0.812, "structure_is_from": "OQMD"}, {"formula": "HfMo2", "space_group": "Fd-3m", "share_of_atoms": 0.25, "formation_energy_eV_per_atom": -0.166, "structure_is_from": "the Materials Project"}], "energy_above_that_mixture_meV_per_atom": 12}, "structure": {"cell": {"a": 6.537}, "sites": [["Hf", "8c", 0.25, 0.25, 0.25], ["Mo", "4a", 0, 0, 0], ["Ir", "4b", 0.5, 0.5, 0.5]], "relaxed_in": "r²SCAN", "before_relaxation": {"source": "a calculated one from the Materials Project", "space_group": "Fm-3m", "cell": {"a": 6.529}, "sites": [["Hf", "8c", 0.25, 0.25, 0.25], ["Mo", "4a", 0, 0, 0], ["Ir", "4b", 0.5, 0.5, 0.5]]}}, "notes_on_the_results": {"notes": ["The magnetic order is undecided, since the lowest states are too close to rank with confidence. DFT often gives a metal weak moments that the real one lacks, so this one's may not be real."]}, "run_times": {"relaxation_and_ground_state": ["The learned potential PET-MAD, first guess at the structure, which DFT may not use (4 atoms): 15 s on 4 vCPUs (AMD EPYC).", "Our DFT code, r²SCAN single point, 8 runs (4 atoms): from 4 s (8×8×8 k-mesh, light settings) to 8 s (8×8×8 k-mesh, spin-polarised, light settings) on 4 vCPUs, summing to 43 s.", "Our DFT code, r²SCAN relaxation, 3 runs (4 atoms, 4 steps): from 4 s (8×8×8 k-mesh) to 24 s (15×15×15 k-mesh, spin-polarised) on 4 vCPUs, summing to 38 s.", "Our DFT code, r²SCAN single point with band energies (4 atoms, 15×15×15 k-mesh, bands at 108 k-points, spin-polarised): 23 s on 4 vCPUs (Intel Xeon 6975P-C).", "Our DFT code, r²SCAN single point with density of states (4 atoms, 2,000 k-points, spin-polarised): 13 s on 4 vCPUs (Intel Xeon 6975P-C).", "Our DFT code, r²SCAN+SOC single point with density of states (4 atoms, 2,000 k-points): 8.4 min on 4 vCPUs (Intel Xeon Platinum 8259CL).", "Together these used 42 vCPU-minutes."]}}